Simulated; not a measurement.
{"material": "amorphous Ga₁₇Te₇₇Se₆", "nominal_atomic_percent": {"Ga": 17.0, "Se": 6.0, "Te": 77.0}, "how_its_cells_were_made": "A learned potential (a NEP) cooled 6 melts of about 100 atoms (starting temperature 1200 K) at 0.7 K/ps, under 0.3 GPa, and another, PET-MAD, annealed them. VASP, in r²SCAN+rVV10 without spin, then relaxed each glass's atoms and volume at 0 K. The melts were cooled under a load, which was chosen to bring six trial glasses near their measured densities. So fast a quench leaves more disorder than a real glass has, and the composition may really crystallise or unmix.", "cell": "Number 6 of 6. One cell's values scatter about the glass's.", "atoms_in_the_cell": {"Ga": 18, "Se": 6, "Te": 79}, "structure": {"method": "A learned potential's quench, last relaxed in r²SCAN+rVV10 by our DFT code.", "cubic_cell_side_angstrom": 15.258, "positions_angstrom": {"Ga": [[9.84, 1.84, 6.02], [13.39, 7.2, 14.34], [2.09, 1.45, 5.33], [2.06, 7.94, 7.49], [6.01, 8.38, 6.58], [13.71, 0.99, 3.34], [14.78, 13.12, 5.5], [11.11, 6.91, 1.11], [10.85, 9.51, 11.52], [8.26, 7.2, 3.62], [9.95, 1.86, 2.53], [5.52, 0.41, 6.46], [9.03, 0.2, 14.35], [6.55, 10.31, 11.19], [0.88, 5.37, 10.02], [9.4, 8.93, 8.29], [6.14, 12.93, 13.97], [11.48, 7.61, 5.07]], "Se": [[8.42, 2.46, 4.21], [6.6, 10.63, 13.49], [10.44, 6.19, 3.36], [12.38, 5.21, 0.04], [10.89, 14.86, 5.73], [7.95, 13.63, 0.12]], "Te": [[7.25, 6.06, 5.81], [4.07, 9.4, 10.71], [15.17, 4.0, 7.99], [10.19, 6.67, 7.21], [8.39, 8.49, 10.73], [4.98, 5.71, 4.07], [12.21, 3.27, 3.08], [14.97, 0.91, 13.87], [0.61, 7.59, 13.6], [8.95, 7.62, 15.08], [8.46, 9.9, 3.73], [12.99, 8.81, 1.23], [1.72, 1.32, 7.91], [6.51, 12.44, 9.57], [3.66, 4.95, 13.7], [8.1, 0.87, 11.93], [1.93, 7.18, 2.12], [11.65, 15.23, 14.76], [11.54, 2.84, 9.7], [13.82, 13.22, 11.71], [13.43, 0.19, 5.87], [14.64, 4.65, 12.01], [5.87, 14.38, 11.74], [4.46, 0.92, 15.11], [14.06, 7.34, 5.3], [9.67, 12.41, 9.86], [14.54, 6.43, 2.63], [4.72, 11.76, 4.93], [6.25, 1.72, 1.83], [15.1, 11.49, 7.47], [12.03, 7.34, 12.13], [11.23, 14.81, 2.23], [3.78, 13.18, 15.13], [10.56, 11.83, 12.6], [0.15, 14.44, 2.16], [4.91, 8.37, 0.66], [1.85, 10.08, 6.03], [4.02, 4.32, 7.58], [0.43, 7.99, 9.57], [3.01, 10.29, 14.76], [6.71, 6.13, 1.82], [14.24, 2.32, 10.47], [3.36, 14.28, 7.33], [11.79, 11.23, 0.04], [6.07, 1.88, 8.62], [5.73, 3.1, 12.95], [8.33, 13.71, 3.8], [6.76, 4.8, 11.0], [5.39, 7.1, 13.48], [5.87, 12.83, 2.72], [1.89, 14.13, 4.56], [0.46, 2.9, 3.95], [3.72, 11.77, 9.27], [4.65, 8.97, 4.42], [8.6, 2.92, 8.13], [1.83, 0.86, 12.06], [7.64, 14.15, 6.39], [4.57, 1.96, 4.6], [3.31, 4.51, 10.36], [4.52, 7.38, 8.59], [8.61, 2.54, 0.35], [1.74, 5.59, 6.27], [11.07, 10.14, 4.64], [2.27, 2.09, 1.79], [9.3, 5.51, 12.0], [11.86, 3.59, 5.8], [14.95, 9.99, 12.44], [8.72, 10.16, 0.92], [7.62, 10.4, 7.09], [1.58, 9.92, 1.88], [10.75, 15.1, 9.7], [14.01, 12.23, 3.17], [1.29, 13.47, 11.32], [11.73, 10.09, 8.98], [13.05, 7.52, 8.42], [10.57, 3.06, 12.31], [13.32, 14.31, 9.14], [14.51, 11.75, 14.52], [0.75, 3.19, 14.98]]}}, "density": {"method": "The volume that VASP's r²SCAN+rVV10 gave after the learned potential's quench.", "known_error": "It was about 4% under the measured density in 32 chalcogenide glasses and films.", "g_per_cm3": 5.52}, "thermal_conductivity": {"method": "Calculated by the harmonic theory of Allen and Feldman, in r²SCAN+rVV10 without spin, by our plane-wave PAW DFT code. That relaxed the cell's atoms again at its volume, to 0.003 eV/Å, and found its force constants by perturbation theory, at 420 eV and Γ. They were interpolated to 4×4×4 wavevectors, with the long-ranged forces of the Born charges. A mode's diffusivity sums its couplings to the others by the heat flux, and we gave that sum's delta function a Gaussian's standard deviation of 0.28 meV, which is four spacings of the lower half of the modes. The modes have Bose–Einstein statistics, and the structure is frozen at every temperature. Anharmonicity, the long free paths of sound waves, any electrons' heat and a film's interfaces are left out.", "known_error": "It usually reads low, and it failed its check on changes. For about 35 chalcogenide glasses and films at room temperature, it gave a median of about 0.75 of the measured value, and 0.6 to 1.15 for eight in ten. Most bulk selenides read about 0.7, as did Ge₂Sb₂Te₅, the best-measured film, while one laboratory's films and two Te-rich glasses mostly read high. It followed the changes among bulk Ge–Ga–Se glasses, but among like tellurides it did worse than assuming none. Other temperatures are unchecked, and many such glasses soften or crystallise below 600 K.", "at_300_k_w_per_m_k": 0.131, "along_x_y_and_z_at_300_k_w_per_m_k": [0.147, 0.117, 0.128], "by_temperature_w_per_m_k": {"100 K": 0.123, "150 K": 0.128, "200 K": 0.129, "250 K": 0.13, "300 K": 0.131, "400 K": 0.131, "500 K": 0.131, "600 K": 0.131}}, "dielectric_response": {"method": "Perturbation theory in r²SCAN+rVV10 by our DFT code, on one shifted k-point, with the ions' part from the harmonic modes at Γ. One soft mode can dominate that part in a cell.", "known_error": "These weren't checked against measurements, and defect levels in a quenched cell's gap can inflate them. In 99 chalcogenide cells the electronic constant was a median 6% above that of a method in VASP, and the static one 9%. In this cell, the program warned that the k-points may be too few for this response.", "electronic_dielectric_constant": 15.7, "static_dielectric_constant": 35.0, "mean_born_charges_e": {"Ga": 2.34, "Se": -2.01, "Te": -0.38}}, "run_times": ["r²SCAN+rVV10 relaxation, perturbation theory with a field and Allen–Feldman sums in our DFT code (103 atoms): 5,207 s on 16 vCPUs (AMD EPYC)."]}